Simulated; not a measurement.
{"film": "amorphous In–Ga–Zn oxide (In:Ga:Zn = 2:3:1)", "defect": "one added H", "method": "Plane-wave PAW DFT in VASP 6.6.1, with the potentials In_d, Ga_d_GW, Zn, O and H, at 450 eV, in a periodic amorphous cell of about 72 metal atoms, made self-consistent at the one k-point (¼, ¼, ¼). Each run begins with a rough one in PBEsol, which in a charged cell gives a BRMIX warning, as it starts from neutral atoms. Every run is a single point at a structure that r²SCAN relaxed in our DFT code, in a cell that a learned potential had quenched. A defect's structure is a minimum from a search about one site. It needn't be the lowest there, nor its charge the stable one. The cell has one defect for about 100 O, and a uniform background cancels any charge. Its O are matched to the perfect film's by the least movement, which also names any vacant site, and a distance from the defect is from the nearest of that site and its H. r²SCAN and LAK are meta-GGAs, and HSE06 is a screened hybrid. A shift is a core electron's binding energy, as XPS sees it, less its element's mean in the perfect cell. An initial-state shift has no hole, and is that of the depth of r²SCAN's 1s level, for the metals too. A shift with the hole comes from the cost in total energy of taking an electron from one atom's O 1s, In 3d, Ga 2p or Zn 2p shell and out of the cell, while the valence electrons relax, without spin, and the atoms and the other core electrons are held. That cost less the 1s level's depth is set against its mean over eight O, or two atoms of that metal, drawn at random from the perfect cell, and the difference is added to the initial-state shift. A defect's cell is aligned with the perfect one on the levels of the half of the atoms that lie furthest from the defect. The atoms described are any hydroxyl's O, the nearest metal to any H on metal and, where electrons are trapped, the nearby metal or pair of metals whose spheres gain most s electrons in r²SCAN. Beside an H, those must also match the metals that hold the electrons in our DFT code. If that leaves no O or no metal, the most changed one is added, which is that within 4 Å whose 1s level the defect moves most, up or down. In, Ga and Zn count as bonded to O within 2.65, 2.35 and 2.5 Å, and to H within 2.45, 2.2 and 2.25, and H to O within 1.3.", "film's_making": "The film is modelled by 8 cubic, periodic and stoichiometric cells of 174 atoms, with no surface and no hydrogen of their own. A learned potential cooled each from a melt, at 10 K/ps from 1,900 to 700 K, at no pressure. r²SCAN relaxed the cells to zero pressure, though a cube keeps a shear stress of about 1 GPa, and aged them: it put a vacancy (neutral, and +2) or a proton at each O, or a hydride beside each metal atom, relaxed, undid that and relaxed again, and kept any form that was over 0.04 eV lower with no O–O or metal–metal bond. A wider search can still find lower ones. A sputtered or ALD film isn't made so, and its structure may differ.", "known_errors": "An initial-state shift can have the wrong sign beside a defect: in our first 450 or so defects, r²SCAN's hole added 0.4 to 1.0 eV at a hydroxyl, and took 0.3 to 1.0 eV from a metal with trapped electrons, 0.2 ± 0.1 from a hydride's metal and 0.1 ± 0.2 from an O beside a vacancy. Beside a charged defect that was alone, with no free carriers, the shifts would be roughly 0.2 eV higher for each positive charge and lower for each negative one, which can be 100% of them, and that isn't added. The few drawn atoms leave the zero of the shifts with a hole unsure by about 0.04 eV, or 8% of a shift of 0.5 eV. In five defects' cells, a cutoff of 600 eV or four k-points moved r²SCAN's shifts by at most 0.01 eV, or 2% of their mean size. Between gases, such shifts were within about 5% of those of PySCF with all electrons, though each metal had only two or three gases. No larger cell was tried, and no second code has repeated a film.", "lab_check": "Against hydroxyls' measured O 1s shifts in eight crystalline hydroxides and oxyhydroxides, r²SCAN's were 14% (0.16 eV) off on average, mostly too small, which passes our bar of 25%. LAK's and HSE06's were 12% off. In amorphous InGaZnO₄, ZnGa₂O₄ and ZnAl₂O₄, seven separations of O 1s from a metal's line, less the same in that metal's own oxide, were 92% (0.23 eV) off in r²SCAN, which misses that bar, though the sources themselves scatter by 0.1 to 0.3 eV. The shifts of metal–metal bonds in GaSe and InSe had the right sign and were 33% too small, but are too few for a test. No shift at a vacancy or a hydride was checked.", "series": "XPS shifts: added H atoms in amorphous In–Ga–Zn oxide (In:Ga:Zn = 2:3:1)", "cell": {"name": "cell 5, site 133", "atoms_with_no_defect": "In24 Ga36 Zn12 O102", "side_Å": 12.95, "film's_density_g/cm³": 5.81}, "charge": "−1", "hydrogen_is": "a hydroxyl", "atoms_within_4_Å_of_the_defect_or_described_below,_by_their_numbers_in_this_cell,_xyz_in_Å": "H 174: 0.00 0.00 0.00; O 133: 0.72 0.30 0.61; O 139: -1.53 -0.19 -0.72; Ga 47: 2.48 0.34 -0.05; In 10: -2.35 0.52 1.12; O 91: -1.35 -1.01 2.19; In 16: 1.16 -1.04 2.29; O 81: 0.63 -2.61 0.96; O 105: -1.68 2.30 0.31; In 15: -1.64 1.72 -1.75; Ga 30: -1.89 -1.82 -1.49; O 138: 2.81 -1.22 -1.03; O 106: -0.27 -2.73 -1.97; O 127: 2.71 1.68 -1.21; In 5: 1.55 -2.91 -0.93; O 93: -0.74 0.66 -3.31; O 95: 3.15 -0.18 1.59; In 2: -1.31 -3.15 1.32; O 74: -0.09 3.36 -1.53; Zn 68: 0.14 2.21 2.95; O 150: 0.78 3.37 1.54; Ga 46: -0.56 3.73 0.34; O 116: -2.82 -2.54 -0.02; O 144: 1.42 0.78 3.45; Ga 39: 1.74 3.10 -1.75; In 21: -2.41 3.41 3.17", "about_this_form": ["A wider search in r²SCAN has since found a lower form at this site and charge.", "In r²SCAN this form's highest filled level lies over the conduction edge or within 0.3 eV of it, so in a larger cell the band may take its electrons.", "Its H is bonded as at charge +1, and metals nearby trap the two further electrons. Except in Ga-rich films with no In, such forms nearly always lie over their site's form at +1 in HSE06, even with the Fermi level at the conduction edge."], "atoms": [{"line": "O 1s of atom 133", "is": "a hydroxyl's O", "neighbours_(and_how_many_O_each_metal_has)": "Ga at 1.87 Å (4 O), In at 2.19 Å (6 O); H at 0.989 Å", "from_the_defect_Å": 0.99, "in_the_perfect_film": "Ga at 1.89 Å (4 O), Zn at 2.11 Å (5 O), In at 2.19 Å (6 O), In at 2.43 Å (5 O)", "moved_from_there_Å": 0.6, "initial-state_shift_in_r²SCAN_eV": 0.04, "of_which_the_change_from_the_perfect_film_eV": 0.65, "shift_with_the_hole_eV": {"r²SCAN": 0.65, "LAK": 0.77, "HSE06": 0.66}}, {"line": "In 3d of atom 21", "is": "a metal with a share of the trapped electrons", "neighbours": "O at 2.13, 2.20, 2.37 and 2.42 Å; nearest metal Zn at 2.82 Å", "from_the_defect_Å": 5.24, "in_the_perfect_film": "O at 2.09, 2.15, 2.16, 2.24, 2.29 and 2.30 Å; nearest metal Ga at 3.09 Å", "moved_from_there_Å": 0.15, "s_electrons_gained_in_r²SCAN": 0.23, "initial-state_shift_in_r²SCAN_eV": 0.12, "of_which_the_change_from_the_perfect_film_eV": 0.12, "shift_with_the_hole_eV": {"r²SCAN": -0.74, "LAK": -0.76, "HSE06": -0.88}}, {"line": "Zn 2p of atom 68", "is": "a metal with a share of the trapped electrons", "neighbours": "O at 1.94, 1.99 and 2.00 Å; nearest metal In at 2.82 Å", "from_the_defect_Å": 3.69, "in_the_perfect_film": "O at 1.92, 1.98, 2.11, 2.11 and 2.23 Å; nearest metal Ga at 2.92 Å", "moved_from_there_Å": 0.54, "s_electrons_gained_in_r²SCAN": 0.06, "initial-state_shift_in_r²SCAN_eV": 0.32, "of_which_the_change_from_the_perfect_film_eV": 0.77, "shift_with_the_hole_eV": {"r²SCAN": -0.44, "LAK": -0.53, "HSE06": -0.54}}], "other_atoms_within_4_Å": {"columns": "the atom (and its neighbours), its distance from the defect in Å, its initial-state shift in r²SCAN, and the change in that from the perfect film, in eV", "rows": ["O 139 (In2Ga) 1.70 -0.37 -0.23", "Ga 47 (4 O) 2.50 -0.34 0.17", "In 10 (5 O) 2.65 0.36 0.12", "O 91 (In3Ga, was In2Ga) 2.76 0.25 0.36", "In 16 (6 O) 2.77 0.25 0.11", "O 81 (In3) 2.85 -0.37 0.07", "O 105 (In2Ga, was In2GaZn) 2.87 -0.57 -0.76", "In 15 (6 O, was 5 O) 2.96 -0.40 -0.20", "Ga 30 (4 O) 3.02 0.06 0.03", "O 138 (InGaZn) 3.23 -0.09 0.33", "O 106 (In3Ga) 3.38 0.47 0.00", "O 127 (Ga2) 3.41 -0.49 0.14", "In 5 (5 O) 3.43 0.07 0.14", "O 93 (In2Ga) 3.45 -0.37 0.02", "O 95 (InGa2Zn) 3.53 -0.36 0.26", "In 2 (6 O) 3.66 0.12 0.04", "O 74 (InGa2Zn, was InGa2) 3.69 0.27 -0.01", "O 150 (InGaZn) 3.78 -0.56 0.44", "Ga 46 (4 O) 3.79 0.02 0.00", "O 116 (InGa2) 3.79 -0.16 0.11", "O 144 (InGa2Zn) 3.81 0.28 0.27", "Ga 39 (4 O) 3.96 -0.12 0.08"]}, "initial-state_shifts_in_r²SCAN_of_the_cell's_101_O_other_than_a_hydroxyl's": {"mean_change_from_the_perfect_film_of_the_13_within_4_Å_eV": 0.08, "greatest_eV": {"here": 0.92, "at_the_same_sites_in_the_perfect_film": 1.01}, "number_over_+0.8_eV": {"here": 1, "at_the_same_sites_in_the_perfect_film": 2}}, "rough_addition_to_the_shifts_beside_the_defect_if_it_were_alone,_with_no_background_or_free_carriers,_as_a_point_charge_in_the_film's_calculated_static_permittivity_eV": -0.21, "mean_seconds_for_one_hole_on_16_vCPUs,_with_the_last_two_starting_from_r²SCAN's_orbitals": {"the start in PBEsol": 283, "r²SCAN": 391, "LAK": 493, "HSE06": 2889}, "run_times": ["r²SCAN ground state, with core levels and field gradients, in VASP, 2 runs (174 to 175 atoms): 715 to 768 s each on 16 vCPUs (AMD EPYC, Intel Xeon).", "single points with a core hole in r²SCAN, then LAK, then HSE06, in VASP, 3 runs (175 atoms): 3,675 to 4,472 s each on 16 vCPUs (AMD EPYC, Intel Xeon).", "LAK ground state, with core levels and field gradients, in VASP (175 atoms): 712 s on 16 vCPUs (Intel Xeon).", "HSE06 ground state, with core levels and field gradients, in VASP (175 atoms): 3,152 s on 16 vCPUs (Intel Xeon)."]}